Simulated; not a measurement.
{"formula": "LaMgCuP2", "space_group": "P3m1", "property": "piezoelectric response", "method": {"name": "r²SCAN, from the Berry phases and stresses of strained cells, the Born charges and the vibrations at Γ, at 0 K", "program": "dft", "known_error": "In our tests of r²SCAN on three crystals like wurtzite, d₃₃ was 2 to 20% from the measured one, and a soft crystal's coefficients, or those whose electrons' and atoms' parts largely cancel, can be much further off."}, "notes": ["The coefficients are the independent ones of one domain, in Voigt's notation, with x along a and y in the plane of a and b. e is for a held strain, and d for a free crystal. Both change sign in the inverted crystal."], "structure": {"cell": {"a": 4.147, "c": 6.924}, "sites": [["La", "1a", 0, 0, 0], ["Mg", "1b", "1/3", "2/3", 0.4027], ["Cu", "1c", "2/3", "1/3", 0.6588], ["P", "1b", "1/3", "2/3", 0.7597], ["P", "1c", "2/3", "1/3", 0.2787]], "relaxed_in": "r²SCAN", "starting_structure": "a guess, made by putting other elements into another crystal's structure, and relaxing or resizing it with learned potentials"}, "values": {"largest_longitudinal_e_C_per_m2": 1.06, "largest_longitudinal_d_pC_per_N": 11.1, "largest_shear_d_pC_per_N": 16.4, "size_of_hydrostatic_d_pC_per_N": 3.0, "largest_longitudinal_g_mV_m_per_N": 54.5, "largest_thickness_coupling_k2_percent": 4.3, "largest_shear_thickness_coupling_k2_percent": 6.1, "largest_clamped_film_e31f_C_per_m2": 0.97, "largest_harvesting_figure_GPa": 5.3, "e_C_per_m2": {"e15": -0.58, "e22": 0.48, "e31": -0.21, "e33": 1.06}, "d_pC_per_N": {"d15": -12.6, "d22": 3.9, "d31": -4.1, "d33": 11.1}, "elastic_constants_GPa": {"C11": 149, "C12": 43.1, "C13": 51.6, "C33": 133, "C44": 42.9, "C14": 5.1}}, "ground_state": {"method": "r²SCAN", "program": "dft", "energy_above_hull_meV_per_atom": 0, "magnetic_order": "none"}, "notes_on_the_results": {"notes": ["The longitudinal e is largest in size along c, at +1.06 C/m². Of that, −0.01 comes from the electrons with the atoms held, and +1.07 from the atoms' shifts.", "A plate's most nearly longitudinal thickness vibration has a coupling k² of up to 4.3%, with the plate's normal along c. Along it, the static permittivity with the cell held is 21.6, and the stiffness against stretching is 133 GPa. A shear thickness vibration's k² is up to 6.1%, with the normal along (x, y, z) = (0.00, −0.54, 0.84). Its motion is along (x, y, z) = (0.00, 0.81, 0.59), with an e of 0.75 C/m² in size and a stiffness at zero field of 46.1 GPa. The static permittivity along that normal is 20.9.", "In a film that its substrate holds in the plane, the transverse coefficient e₃₁,f, which is the charge on its faces for a stretch in the plane, is up to 0.97 C/m² in size, with the film's normal along (x, y, z) = (0.00, 0.80, 0.59). With that normal, e₃₁,f is +0.97 C/m² for a stretch along (x, y, z) = (0.00, −0.59, 0.80), against −0.50 for one across that. Of the +0.97, −0.03 comes from the electrons with the atoms held, and +1.00 from the atoms' shifts, to which the vibration at 226 cm⁻¹ (87% P, by kinetic energy) gives +0.60. The harvesting figure e₃₁,f²/ε is up to 5.3 GPa, with the normal along (x, y, z) = (0.00, 0.81, 0.59), where the film's relative permittivity is 20.1.", "In size, the largest longitudinal d is 11.1 pC/N, along c. The largest voltage coefficient g of a plate with electrodes on its faces, which is d over the free crystal's permittivity, both along its normal, is 54.5 mV m/N, along c. The largest shear coefficient of any cut is 16.4 pC/N in size, with the field along (x, y, z) = (0.00, −0.54, 0.84), and the shear in a plane that contains the field. The hydrostatic coefficient, which is the polarisation that an equal pressure on all sides gives, is 3.0 pC/N in size. For a field along the polar axis, in whichever sense gives the larger result, the least of the three principal strain coefficients is −4.1 pC/N.", "The remaining notes are on the crystal's structure and ground state.", "At its size, the gap in r²SCAN is typically 20 to 40% too narrow, by our tests, and can be under half the real one."]}, "run_times": {"this_property": ["r²SCAN DFPT Γ-point phonons, permittivity and Born charges with their ground state (5 atoms, 288 k-points, further k-points of its own for the field's response): 18 s on 16 vCPUs (AMD EPYC).", "r²SCAN single point with Berry-phase polarisation, 5 runs (5 atoms, 320 k-points): 9 to 14 s each on 4 vCPUs (AMD EPYC), summing to 63 s.", "Together these used 9.0 vCPU-minutes."]}}